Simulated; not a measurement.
{"formula": "MgCdSn2P4", "space_group": "I-4", "property": "Bader charges", "method": {"name": "r²SCAN+rVV10, with Bader's analysis of the density", "program": "our DFT code", "known_error": "In our tests on over 100 crystals, our DFT code's and VASP's mean charges of an element differed by 0.01 e in the median, and by about 0.3 e at most, in perchlorates, where our DFT code's match a calculation with all the electrons."}, "notes": ["A Bader charge is not an oxidation state: in a salt it's usually smaller, and in an alloy it also counts how the atoms share the space.", "Our own script averages the atoms' charges, and gives any maximum of the density on a bond between two like atoms of a non-metal or metalloid to those atoms.", "The values leave out spin–orbit coupling.", "The remaining notes are on the crystal's structure and ground state.", "The gap in r²SCAN+rVV10 is typically 20 to 30% too narrow, by our tests."], "structure": {"cell": {"a": 5.9, "c": 11.491}, "sites": [["Mg", "2a", 0, 0, 0], ["Cd", "2c", 0, 0.5, 0.25], ["Sn", "2b", 0, 0, 0.5], ["Sn", "2d", 0, 0.5, 0.75], ["P", "8g", 0.2447, 0.2529, 0.6236]], "relaxed_in": "r²SCAN+rVV10", "starting_structure": "a calculated one from the Open Quantum Materials Database"}, "values": {"mean_charges_e": {"Mg": 1.62, "Cd": 0.63, "Sn": 1.06, "P": -1.09}, "mean_basin_volumes_Å3": {"Mg": 6.8, "Cd": 21.9, "Sn": 22.2, "P": 31.7}}, "ground_state": {"method": "r²SCAN+rVV10", "program": "our DFT code", "energy_above_hull_meV_per_atom": 0, "magnetic_order": "none"}, "run_times": {"this_property": ["Our DFT code, r²SCAN+rVV10 single point with Bader charges (8 atoms, 200 k-points): 35 s on 4 vCPUs (Intel Xeon)."]}}